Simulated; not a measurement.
{"formula": "Cu2GaTe2Se", "space_group": "Cc", "property": "Bader charges", "method": {"name": "r²SCAN+rVV10, with Bader's analysis of the density", "program": "our DFT code", "known_error": "In our tests on over 100 crystals, our DFT code's and VASP's mean charges of an element differed by 0.01 e in the median, and by about 0.3 e at most, in perchlorates, where our DFT code's match a calculation with all the electrons."}, "notes": ["A Bader charge is not an oxidation state: in a salt it's usually smaller, and in an alloy it also counts how the atoms share the space.", "Our own script averages the atoms' charges, and gives any maximum of the density on a bond between two like atoms of a non-metal or metalloid to those atoms.", "Electrons between the atoms, as in an electride, count as an atom's unless the density has a maximum there.", "The values leave out spin–orbit coupling."], "structure": {"cell": {"a": 7.142, "b": 12.359, "c": 7.008, "beta": 109.81}, "sites": [["Cu", "4a", 0, 0.0836, 0], ["Cu", "4a", 0.02, 0.261, 0.499], ["Ga", "4a", 0.0145, 0.4209, 0.0066], ["Te", "4a", 0.1268, 0.085, 0.3821], ["Te", "4a", 0.1428, 0.2462, 0.8811], ["Se", "4a", 0.1427, 0.4184, 0.3823]], "relaxed_in": "r²SCAN+rVV10", "starting_structure": "a calculated one from the Open Quantum Materials Database"}, "values": {"mean_charges_e": {"Cu": 0.27, "Ga": 0.83, "Te": -0.33, "Se": -0.7}, "mean_basin_volumes_Å3": {"Cu": 15.9, "Ga": 16.7, "Te": 34.1, "Se": 28.8}}, "ground_state": {"method": "r²SCAN+rVV10", "program": "our DFT code", "energy_above_hull_meV_per_atom": 15, "magnetic_order": "none"}, "run_times": {"this_property": ["Our DFT code, r²SCAN+rVV10 single point with Bader charges (12 atoms, 288 k-points): 50 s on 16 vCPUs (AMD EPYC)."]}}